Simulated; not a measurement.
{"formula": "Rb2LiBP2", "space_group": "C2/m", "property": "band gap", "method": {"name": "HSE06, without phonons or spin–orbit coupling, but for the values that name the coupling", "program": "dft", "known_error": "In our tests on 150 semiconductors to which it gave 1 to 4 eV, HSE06 missed the measured gap by 0.3 eV on average, and was up to about 1 eV too narrow in ionic ones."}, "notes": ["Coordinates of k are in the reciprocal axes of the conventional cell."], "structure": {"cell": {"a": 12.043, "b": 5.008, "c": 11.839, "beta": 117.98}, "sites": [["Rb", "4i", 0.0854, 0, 0.3965], ["Rb", "4i", 0.3358, 0, 0.8243], ["Li", "4i", 0.3327, 0, 0.1218], ["B", "2a", 0, 0, 0], ["B", "2d", 0, 0.5, 0.5], ["P", "4i", 0.1009, 0, 0.9288], ["P", "4i", 0.3571, 0, 0.3556]], "relaxed_in": "r²SCAN+rVV10", "starting_structure": "a calculated one, made by putting other elements into a structure from the Materials Project or the Crystallography Open Database and relaxing it with the learned potential PET-OMat"}, "values": {"band_gap_eV": 2.39, "gap_type": "indirect", "valence_top_at": "zone-boundary point k = (1, 0, 0)", "conduction_bottom_at": "zone-boundary point k = (0.5, 0.5, −0.5)", "least_direct_gap_eV": 2.49, "least_direct_gap_at": "zone-boundary point k = (1, 0, 0)", "band_gap_with_spin_orbit_eV": 2.39}, "ground_state": {"method": "r²SCAN+rVV10", "program": "dft", "energy_above_hull_meV_per_atom": 42, "band_gap_eV": 1.99, "magnetic_order": "none"}, "notes_on_the_results": {"notes": ["Spin–orbit coupling doesn't change the gap in r²SCAN on this structure, and so is taken not to change HSE06's."]}, "run_times": {"this_property": ["HSE06 single point with band energies (12 atoms, 40 k-points, bands at 5 k-points): 12 s on 16 vCPUs (AMD EPYC).", "r²SCAN single point, 2 runs (12 atoms): 8 s (40 k-points) and 14 s (128 k-points) on 4 vCPUs (Intel Xeon).", "r²SCAN single point with band energies (12 atoms, 40 k-points, bands at 77 k-points): 11 s on 16 vCPUs (Intel Xeon).", "r²SCAN single point with band energies (12 atoms, 40 k-points, bands at 23 k-points): 14 s on 4 vCPUs (Intel Xeon).", "r²SCAN+SOC single point with band energies (12 atoms, 40 k-points, with a search for the band edges over many further k-points): 10 s on 16 vCPUs (AMD EPYC).", "Together these used 11 vCPU-minutes.", "Of these, the runs added for a study of the band edges with spin–orbit coupling (methods run: r²SCAN, r²SCAN+SOC) used 8.0 vCPU-minutes.", "A calculation may also rest on runs that weren't added for it."]}}